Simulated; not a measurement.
{"formula": "Mg3ZnAl3Ge2", "space_group": "P-62m", "property": "relaxed structure and formation energy", "method": {"name": "r²SCAN", "program": "dft", "known_error": "On alloys and other crystals with few anions or none in our tests, it missed measured formation enthalpies by 0.05 eV per atom and volumes by 1.5% on average. Its competing phases and elements may have used any of our builds. Put on one zero, their energies agreed within 0.13 meV per atom in nine of ten, but about one magnetic run in fifty ended in another state."}, "notes": ["A learned potential took the relaxation's first steps, and DFT finished it. No distortion of lower symmetry was looked for, except any that an order of spins or orbitals brings, so the crystal may be unstable against one.", "The hull is built from a list of measured and predicted phases of these elements, in the same method. Most of those were relaxed by a learned potential and then loosely by DFT, which in a few left the potential's cell as it was.", "The states at the Fermi level are averaged over about 0.1 eV.", "Our list of phases has no other structure of this formula, so none was compared."], "values": {"formation_energy_eV_per_atom": -0.125, "energy_above_hull_meV_per_atom": 57, "cohesive_energy_eV_per_atom": 2.92, "band_gap_eV": 0.0, "states_at_fermi_level_per_eV_per_atom": 0.23, "unenhanced_sommerfeld_coefficient_mJ_per_K2_per_mol_of_atoms": 0.55, "density_g_per_cm3": 3.77, "volume_Å3_per_atom": 17.85, "magnetic_order": "none", "dimensions_of_bonding": 3, "is_polar": false, "nearest_neighbours_Å": {"Al–Ge": 2.59, "Zn–Al": 2.63, "Mg–Zn": 2.75}, "neighbours": {"Mg": "1 Zn at 2.75 Å, 4 Ge at 2.89 Å, 6 Al (2 at 3.10 and 4 at 3.15 Å) and 4 Mg at 3.53 Å", "Zn": "6 Al at 2.63 Å and 3 Mg at 2.75 Å", "Al": "2 Ge at 2.59 Å, 2 Zn at 2.63 Å, 2 Al at 2.85 Å and 6 Mg (2 at 3.10 and 4 at 3.15 Å)", "Ge": "3 Al at 2.59 Å and 6 Mg at 2.89 Å"}, "shortest_distances_of_other_pairs_Å": {"Ge–Ge": 3.88}, "lowest_mixture_of_other_formulas": [{"formula": "Mg2Ge", "space_group": "Fm-3m", "share_of_atoms": 0.404, "formation_energy_eV_per_atom": -0.351, "structure_is_from": "the Materials Project"}, {"formula": "Al", "share_of_atoms": 0.246}, {"formula": "MgAl2Ge2", "space_group": "P-3m1", "share_of_atoms": 0.219, "formation_energy_eV_per_atom": -0.13, "structure_is_from": "the Materials Project"}, {"formula": "Mg2Zn11", "space_group": "Pm-3", "share_of_atoms": 0.131, "formation_energy_eV_per_atom": -0.084, "structure_is_from": "the Materials Project"}], "energy_above_that_mixture_meV_per_atom": 57}, "structure": {"cell": {"a": 6.728, "c": 4.099}, "sites": [["Mg", "3f", 0.4089, 0, 0], ["Zn", "1a", 0, 0, 0], ["Al", "3g", 0.7555, 0, 0.5], ["Ge", "2d", "1/3", "2/3", 0.5]], "relaxed_in": "r²SCAN", "before_relaxation": {"source": "a calculated one from the Alexandria database", "space_group": "P-62m", "cell": {"a": 6.838, "c": 4.099}, "sites": [["Mg", "3f", 0.4078, 0, 0], ["Zn", "1a", 0, 0, 0], ["Al", "3g", 0.7545, 0, 0.5], ["Ge", "2d", "1/3", "2/3", 0.5]]}}, "notes_on_the_results": {"notes": ["The formation energy is relative to hcp Mg, hcp Zn, fcc Al and diamond Ge.", "No moments survive from a start with parallel spins."]}, "run_times": {"relaxation_and_ground_state": ["The learned potential PET-MAD, first guess at the structure, which DFT may not use (9 atoms): 11 s on 4 vCPUs (AMD EPYC).", "r²SCAN single point, 4 runs (9 atoms): from 9 s (243 k-points, light settings) to 15 s (243 k-points, spin-polarised, light settings) on 4 vCPUs (AMD EPYC), summing to 47 s.", "r²SCAN relaxation (9 atoms, 324 k-points, 4 steps): 13 s on 4 vCPUs (AMD EPYC).", "r²SCAN single point with band energies (9 atoms, 360 k-points, bands at 134 k-points): 8 s on 16 vCPUs (AMD EPYC).", "Together these used 6.9 vCPU-minutes."]}}